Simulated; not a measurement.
{"formula": "Ca2SnO2S2", "space_group": "C2/m", "property": "phonon spectrum", "method": {"name": "harmonic phonons by finite displacements in r²SCAN", "program": "The DFT code for the forces and phonopy 4.13 for the interpolation, with our own scripts for the force constants and sums", "known_error": "In our tests of r²SCAN on insulators without moments, the highest optical frequency at Γ, without any longitudinal shift, was typically 1.3% from the measured one (91 crystals) and the entropy at 298 K 1.2% (62), with nine in ten within about 6 and 4%, but one soft polar mode was 30% too low."}, "notes": ["The force constants are from frozen waves at 6 distinct wavevectors, on a superlattice that is at least 7 Å across.", "The LO–TO splitting is from Born charges and ε∞ found by perturbation theory with r²SCAN.", "The optical frequencies at Γ are without the shift of the longitudinal modes.", "On a superlattice under 10 Å across the displacements may be off by 5% or more, since it has few of the long waves on which they rest.", "The sums over the modes are given whether or not the crystal survives to each temperature, and leave out anharmonicity and thermal expansion.", "An instability between the calculated wavevectors could be missed, as could a weak one to a uniform strain.", "The Debye temperature is that of a Debye spectrum with the same mean frequency, and can lie far from the usual one, which rests on the sound waves.", "The dispersion's lines are in the reciprocal axes of the conventional cell, and run from Γ up to the wave that doubles the primitive cell. A point with * is interpolated, which is least sure for the lowest branches, and can make a real mode imaginary. At ζ = 0 the longitudinal modes have their shift for that direction. On a superlattice under 10 Å across, a low mode with * can be off by half or more, as one was in our test of HfVGe.", "Wavevectors q are in the reciprocal axes of the conventional cell.", "The values leave out spin–orbit coupling.", "The remaining notes are on the crystal's structure and ground state.", "The gap in r²SCAN is typically 20 to 30% too narrow, by our tests."], "values": {"has_imaginary_modes": false, "highest_frequency_cm-1": 660, "optical_frequencies_at_gamma_cm-1": [114, 114, 136, 158, 170, 176, 183, 191, 243, 247, 254, 291, 358, 380, 394, 396, 585, 595], "highest_longitudinal_frequency_at_gamma_cm-1": 660, "frequencies_at_zone_boundary_cm-1": {"q = (1, 0, 1/2)": [41, 52, 81, 108, 133, 138, 164, 176, 181, 189, 193, 208, 267, 278, 309, 362, 379, 396, 409, 577, 648], "q = (0, 0, 1/2)": [47, 71, 99, 108, 111, 133, 153, 159, 160, 175, 180, 241, 254, 292, 324, 363, 383, 394, 465, 592, 609], "q = (1/2, 1/2, 0)": [70, 102, 109, 138, 152, 159, 162, 180, 204, 212, 229, 246, 270, 286, 300, 346, 358, 420, 436, 553, 600], "q = (1, 0, 0)": [71, 77, 81, 98, 110, 151, 161, 164, 179, 187, 196, 219, 272, 289, 289, 377, 378, 394, 398, 607, 645], "q = (1/2, 1/2, 1/2)": [74, 98, 118, 136, 146, 153, 160, 170, 211, 234, 238, 244, 251, 286, 294, 349, 359, 421, 432, 551, 599]}, "dispersion_cm-1": {"(ζ, 0, 0)": {"ζ = 0": [0, 0, 0, 114, 114, 158, 164, 170, 176, 191, 201, 244, 247, 287, 291, 358, 380, 394, 399, 595, 658], "ζ = 1/4*": [12, 24, 37, 111, 113, 159, 165, 168, 171, 191, 202, 238, 258, 282, 294, 359, 380, 395, 399, 598, 656], "ζ = 1/2*": [36, 45, 65, 109, 111, 157, 160, 166, 171, 192, 195, 237, 267, 278, 296, 365, 379, 396, 397, 603, 650], "ζ = 3/4*": [63, 65, 75, 103, 114, 153, 159, 165, 177, 184, 194, 229, 271, 282, 294, 373, 378, 396, 397, 607, 646], "ζ = 1": [71, 77, 81, 98, 110, 151, 161, 164, 179, 187, 196, 219, 272, 289, 289, 377, 378, 394, 398, 607, 645]}, "(0, ζ, 0)": {"ζ = 0": [0, 0, 0, 114, 121, 136, 158, 170, 176, 183, 243, 247, 254, 281, 291, 358, 394, 396, 482, 585, 595], "ζ = 1/4*": [55, 67, 99, 116, 145, 159, 161, 172, 206, 209, 227, 237, 242, 272, 302, 347, 371, 415, 472, 577, 586], "ζ = 1/2*": [74, 103, 118, 126, 155, 155, 168, 180, 194, 212, 230, 255, 267, 284, 301, 346, 358, 418, 439, 552, 601], "ζ = 3/4*": [67, 99, 102, 123, 144, 155, 163, 181, 195, 211, 240, 245, 249, 273, 280, 358, 362, 415, 422, 569, 629], "ζ = 1": [71, 77, 81, 98, 110, 151, 161, 164, 179, 187, 196, 219, 272, 289, 289, 377, 378, 394, 398, 607, 645]}, "(0, 0, ζ)": {"ζ = 0": [0, 0, 0, 114, 114, 137, 158, 170, 176, 191, 191, 247, 249, 291, 311, 358, 380, 394, 472, 595, 596], "ζ = 1/8*": [17, 24, 38, 111, 113, 141, 159, 170, 171, 182, 190, 248, 251, 294, 311, 359, 381, 394, 471, 593, 599], "ζ = 1/4*": [33, 47, 72, 107, 111, 148, 158, 160, 168, 170, 187, 247, 253, 295, 314, 360, 381, 394, 469, 593, 604], "ζ = 3/8*": [43, 64, 95, 106, 109, 139, 157, 158, 161, 172, 183, 244, 254, 293, 321, 362, 382, 394, 466, 592, 608], "ζ = 1/2": [47, 71, 99, 108, 111, 133, 153, 159, 160, 175, 180, 241, 254, 292, 324, 363, 383, 394, 465, 592, 609]}}, "density_of_states": {"bin_width_cm-1": 40, "percent_of_modes": [1, 7, 10, 13, 13, 11, 11, 6, 5, 5, 7, 2, 0, 2, 4, 3, 0]}, "mean_frequency_cm-1": 259, "mean_frequency_by_element_cm-1": {"Ca": 198, "Sn": 163, "O": 421, "S": 206}, "debye_temperature_of_the_mean_frequency_K": 496, "widest_gap_cm-1": 67, "branch_groups": [{"branches": 15, "range_cm-1": [0, 324], "kinetic_energy_percent": {"S": 38, "Ca": 37, "Sn": 19}}, {"branches": 4, "range_cm-1": [343, 482], "kinetic_energy_percent": {"O": 84}}, {"branches": 2, "range_cm-1": [549, 660], "kinetic_energy_percent": {"O": 91}}], "zero_point_energy_meV_per_atom": 48.1, "vibrational_free_energy_meV_per_atom": {"50 K": 48, "100 K": 45, "200 K": 32, "298 K": 10, "600 K": -98, "1000 K": -299}, "vibrational_entropy_J_per_K_mol_atoms": {"50 K": 2.0, "100 K": 7.3, "200 K": 17.7, "298 K": 25.7, "600 K": 41.8, "1000 K": 54.2}, "isochoric_heat_capacity_J_per_K_mol_atoms": {"50 K": 4.4, "100 K": 11.2, "200 K": 18.5, "298 K": 21.4, "600 K": 23.9, "1000 K": 24.6}, "isochoric_specific_heat_at_298_K_J_per_g_K": 0.508, "mean_on_site_force_constant_N_per_m": {"Ca": 110, "Sn": 290, "O": 186, "S": 91}, "rms_displacement_along_one_axis_at_298_K_Å": {"Ca": 0.104, "Sn": 0.089, "O": 0.097, "S": 0.108}, "rms_displacement_along_one_axis_at_0_K_Å": {"Ca": 0.052, "Sn": 0.036, "O": 0.057, "S": 0.056}, "rms_displacement_by_axis_at_298_K_Å": {"Ca": {"a": 0.122, "b": 0.093, "c": 0.109}, "Sn": {"a": 0.08, "b": 0.086, "c": 0.101}, "O": {"a": 0.087, "b": 0.096, "c": 0.109}, "S": {"a": 0.129, "b": 0.098, "c": 0.102}}}, "structure": {"cell": {"a": 11.977, "b": 3.708, "c": 6.76, "beta": 122.36}, "sites": [["Ca", "4i", 0.1956, 0, 0.7405], ["Sn", "2a", 0, 0, 0], ["O", "4i", 0.1849, 0, 0.0724], ["S", "4i", 0.436, 0, 0.6849]], "relaxed_in": "r²SCAN", "starting_structure": "a calculated one from the Alexandria database"}, "ground_state": {"method": "r²SCAN", "program": "dft", "energy_above_hull_meV_per_atom": 64, "magnetic_order": "none"}, "notes_on_the_results": {"notes": ["The zone's boundary is listed only where a wave doubles the cell. The softest mode there has 48% of its kinetic energy on Sn, 22% on Ca and 22% on S."]}, "run_times": {"this_property": ["r²SCAN single point, 65 runs: from 10 s (7 atoms, 128 k-points) to 37 s (14 atoms, 64 k-points) on 4 vCPUs (AMD EPYC), summing to 24 min.", "r²SCAN DFPT permittivity and Born charges with their ground state (7 atoms, 135 k-points, further k-points of its own for the field's response): 13 s on 16 vCPUs (AMD EPYC).", "phonopy, phonon spectrum and thermal properties from given force constants (7 atoms): 3 s on 4 vCPUs (AMD EPYC).", "phonopy, phonon density of states from given force constants (7 atoms): 2 s on 4 vCPUs (AMD EPYC).", "phonopy, phonon dispersion from given force constants (7 atoms): 2 s on 4 vCPUs (AMD EPYC).", "Together these used 98 vCPU-minutes."]}}